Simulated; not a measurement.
{"formula": "CaB4O7", "space_group": "Pmn2_1", "property": "elastic stiffness", "method": {"name": "r²SCAN, from the stresses under strains of about 1% with the atoms relaxed, at 0 K", "program": "dft", "known_error": "In our tests of r²SCAN on semiconductors and insulators without moments, the bulk modulus was typically 6% from the measured one (167 crystals), and the shear modulus 4%, mostly too high (57)."}, "notes": ["The constants are the independent ones, in Voigt's notation, with x along a and y in the plane of a and b.", "The first three moduli are a polycrystal's, as Hill's means of Reuss's and Voigt's bounds, and they give the sound speeds and the Debye temperature. The hydrostatic bulk modulus is a single crystal's, in the limit of zero pressure. The minimum conductivity is Cahill's estimate of what vibrations alone would carry in the same solid fully disordered, at high temperature, and isn't the crystal's.", "An elastically stable crystal can still have unstable vibrations.", "The remaining notes are on the crystal's structure and ground state.", "A real form can lie above another if it is made at high pressure or temperature. DFT can also misrank two forms, as r²SCAN puts rutile above anatase, and hcp Co above bcc.", "The gap in r²SCAN is typically 20 to 30% too narrow, by our tests."], "caution": "The crystal's structure or ground state is in some doubt; see the notes after the results.", "values": {"bulk_modulus_GPa": 144, "shear_modulus_GPa": 124, "young_modulus_GPa": 288, "poisson_ratio": 0.17, "elastically_stable": true, "elastic_constants_GPa": {"C11": 286, "C12": 59.8, "C13": 44.5, "C22": 340, "C23": 43.3, "C33": 384, "C44": 119, "C55": 115, "C66": 104}, "density_g_per_cm3": 3.35, "hydrostatic_bulk_modulus_GPa": 144, "bulk_modulus_bounds_GPa": [144, 145], "shear_modulus_bounds_GPa": [122, 125], "universal_anisotropy_index": 0.13, "bulk_over_shear_modulus": 1.17, "young_moduli_along_x_y_z_GPa": [272, 324, 374], "linear_compressibilities_along_x_y_z_per_TPa": [2.71, 2.21, 2.04], "longitudinal_sound_speed_km_per_s": 9.61, "transverse_sound_speed_km_per_s": 6.08, "mean_sound_speed_km_per_s": 6.68, "debye_temperature_K": 992, "minimum_lattice_thermal_conductivity_W_per_m_K": 3.0}, "structure": {"cell": {"a": 10.583, "b": 4.367, "c": 4.192}, "sites": [["Ca", "2a", 0, 0.1955, 0], ["B", "4b", 0.1206, 0.6731, 0.4933], ["B", "4b", 0.2493, 0.8218, 0.0164], ["O", "2a", 0, 0.7831, 0.6033], ["O", "4b", 0.1336, 0.7229, 0.1529], ["O", "4b", 0.1378, 0.3522, 0.5704], ["O", "4b", 0.2251, 0.8629, 0.6571]], "relaxed_in": "r²SCAN", "starting_structure": "a calculated one from the Materials Project"}, "ground_state": {"method": "r²SCAN", "program": "dft", "energy_above_hull_meV_per_atom": 6, "magnetic_order": "none"}, "notes_on_the_results": {"notes": ["The remaining notes are on the crystal's structure and ground state.", "The crystal lies 6 meV per atom above another structure of this formula, one from the Materials Project in space group P2_1/c."]}, "run_times": {"this_property": ["r²SCAN relaxation in a fixed cell for the elastic constants, 7 runs (24 atoms, 100 k-points): from 9 s (2 steps) to 23 s (5 steps) on 16 vCPUs (AMD EPYC), summing to 1.9 min."]}}